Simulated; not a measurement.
{"formula": "MnPt5P", "space_group": "P4/mmm", "property": "relaxed structure and formation energy", "method": {"name": "r²SCAN", "program": "our DFT code", "known_error": "On magnetic metals in our tests, it missed measured formation enthalpies by 0.08 eV per atom and volumes by 2% on average. Its competing phases and elements may have used any of our builds. Put on one zero, their energies agreed within 0.13 meV per atom in nine of ten, but about one magnetic run in fifty ended in another state."}, "notes": ["A learned potential took the relaxation's first steps, and DFT finished it. No distortion of lower symmetry was looked for, except any that an order of spins or orbitals brings, so the crystal may be unstable against one.", "The values with spin–orbit coupling rest on a further run, with no atom moved and the spins started along c. All the others leave it out. In our tests on six compounds, our DFT code and VASP differed by 0.01 eV per atom on average in the coupling's effect on the formation energy.", "The hull is built from a list of measured and predicted phases of these elements, in the same method. Most of those were relaxed by a learned potential and then loosely by DFT, which in a few left the potential's cell as it was.", "In our tests the cohesive energies of 22 transition metals missed by 0.4 eV per atom on average, and a compound carries its elements' errors in proportion.", "The states at the Fermi level are averaged over about 0.1 eV.", "A label such as Pt1 counts that element's sites, in the structure's order.", "Our list of phases has no other structure of this formula, so none was compared.", "r²SCAN can give a metal moments that are too large, or that the real one lacks, and can choose the wrong order."], "structure": {"cell": {"a": 3.91, "c": 6.933}, "sites": [["Mn", "1a", 0, 0, 0], ["Pt", "1c", 0.5, 0.5, 0], ["Pt", "4i", 0, 0.5, 0.2909], ["P", "1d", 0.5, 0.5, 0.5]], "relaxed_in": "r²SCAN", "before_relaxation": {"source": "a calculated one, made by putting other elements into a structure from the Materials Project or the Crystallography Open Database and relaxing it with the learned potential PET-OMat", "space_group": "P4/mmm", "cell": {"a": 3.933, "c": 6.964}, "sites": [["Mn", "1a", 0, 0, 0], ["Pt", "1c", 0.5, 0.5, 0], ["Pt", "4i", 0, 0.5, 0.2887], ["P", "1d", 0.5, 0.5, 0.5]]}}, "values": {"formation_energy_eV_per_atom": -0.544, "energy_above_hull_meV_per_atom": 0, "cohesive_energy_eV_per_atom": 5.55, "band_gap_eV": 0.0, "states_at_fermi_level_per_eV_per_atom": 0.4, "unenhanced_sommerfeld_coefficient_mJ_per_K2_per_mol_of_atoms": 0.94, "density_g_per_cm3": 16.63, "volume_Å3_per_atom": 15.14, "magnetic_order": "ferromagnetic", "kind_of_order_is_decided_in_this_method": true, "net_moment_μB_per_formula_unit": 4.72, "formation_energy_with_spin_orbit_eV_per_atom": -0.508, "band_gap_with_spin_orbit_eV": 0.0, "states_at_fermi_level_with_spin_orbit_per_eV_per_atom": 0.43, "dimensions_of_bonding": 3, "is_polar": false, "nearest_neighbours_Å": {"Pt–P": 2.43, "Mn–Pt": 2.76}, "neighbours": {"Mn": "12 Pt (4 at 2.76 and 8 at 2.81 Å) [cuboctahedron]", "Pt1": "4 Mn at 2.76 Å and 8 Pt at 2.81 Å [cuboctahedron]", "Pt2": "2 P at 2.43 Å (107° apart), 7 Pt (4 at 2.76, 2 at 2.81 and 1 at 2.90 Å) and 2 Mn at 2.81 Å", "P": "8 Pt at 2.43 Å [PPt₈ cube]"}, "shortest_distances_of_other_pairs_Å": {"Mn–Mn": 3.91}, "lowest_mixture_of_other_formulas": [{"formula": "Mn2Pt8P", "space_group": "P4/mmm", "share_of_atoms": 0.786, "formation_energy_eV_per_atom": -0.527, "structure_is_by_analogy": true}, {"formula": "Pt5P2", "space_group": "C2/c", "share_of_atoms": 0.188, "formation_energy_eV_per_atom": -0.445, "structure_is_from": "the Materials Project"}, {"formula": "PtP2", "space_group": "Pa-3", "share_of_atoms": 0.027, "formation_energy_eV_per_atom": -0.794, "structure_is_from": "the Materials Project"}], "energy_above_that_mixture_meV_per_atom": -25}, "measured": ["Measured: saturation moment per atom 0.6414 μB (layered tetragonal, single crystal, in a saturating field, 2 K, magnetisation)."], "notes_on_the_results": {"notes": ["The formation energy is relative to antiferromagnetic δ-Mn (lower in r²SCAN than its usual form), fcc Pt and black P (measured enthalpies usually start from red P or else from white P, which lies higher).", "The relaxed crystal is itself among the listed phases, one from OQMD."]}, "run_times": {"relaxation_and_ground_state": ["The learned potential PET-OMat, first guess at the structure, which DFT may not use (7 atoms): 9 s on 4 vCPUs (AMD EPYC).", "Our DFT code, r²SCAN single point, 12 runs (spin-polarised): from 9 s (7 atoms, 96 k-points) to 29 s (7 atoms, 968 k-points) on 4 vCPUs (AMD EPYC), summing to 3.2 min.", "Our DFT code, r²SCAN single point, 4 runs (spin-polarised): from 8 s (14 atoms, 192 k-points, light settings) to 57 s (28 atoms, 216 k-points, light settings) on 16 vCPUs (AMD EPYC), summing to 95 s.", "Our DFT code, r²SCAN relaxation, 3 runs (spin-polarised): from 9 s (7 atoms, 384 k-points, 5 steps) to 30 s (14 atoms, 484 k-points, 5 steps) on 16 vCPUs (AMD EPYC), summing to 51 s.", "Our DFT code, r²SCAN single point with band energies (7 atoms, 968 k-points, bands at 205 k-points, spin-polarised): 14 s on 16 vCPUs (AMD EPYC).", "Our DFT code, r²SCAN single point with density of states (7 atoms, 216 k-points, 1,728-point k-mesh for the density of states, spin-polarised): 11 s on 16 vCPUs (AMD EPYC).", "Our DFT code, r²SCAN+SOC single point with density of states (7 atoms, 216 k-points, 1,728-point k-mesh for the density of states): 25 s on 16 vCPUs (AMD EPYC).", "Together these used 66 vCPU-minutes."]}}